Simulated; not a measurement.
{"formula": "NbMnCoIr", "space_group": "Pmmm", "property": "optical response and colour of a metal", "method": {"name": "r²SCAN", "program": "dft", "known_error": "In our tests on 21 metals, its reflectance near 633 nm missed the measured one by 4 percentage points in the median, but by 19 to 28 in copper, TiN and AuAl₂, and in an earlier test by 38 in VN."}, "notes": ["The spectrum is that of independent particles, without local fields or spin–orbit coupling. The free electrons' damping isn't calculated, but taken as 0.1 eV. The transitions between bands are smeared by 0.1 eV, and their lifetimes, which would smooth peaks and dips, are left out.", "A reflectance is a flat surface's at normal incidence, and the colour is that of its mirror reflection in daylight. They and ε are means over polarisations. The film is free-standing and has that mean ε, and the sunlight is AM1.5G. The sphere is far smaller than the wavelength, and a value for a range is a mean over photon energy. The dip is the lowest clear local minimum from 390 to 750 nm, and its place is only rough.", "These are the figures of the magnetic order that is given, and can change much with that order. The plasma energy and colour can be far off if the moments are false.", "The lowest plasmon is taken as the first energy at which ε₁ rises through zero with an ε₂ under 2, or under 5 if that zero is sharp. The strongest peak of energy loss can lie far higher. Over 8 eV ε₁ often grazes zero, so the plasmon can be many eV wide, and another zero could have counted. Its energy hasn't been tested against measurement.", "The remaining notes are on the crystal's structure and ground state.", "r²SCAN puts the magnetic metals Cr, Fe and Co too low in energy beside many of their compounds, so one that has been made can seem unstable, most of all where that element is among its competing phases.", "r²SCAN can give a metal moments that are too large, or that the real one lacks, and can choose the wrong order."], "caution": "The crystal's structure or ground state is in some doubt; see the notes after the results.", "values": {"unscreened_plasma_energy_of_free_electrons_eV": 4.6, "least_unscreened_plasma_energy_over_polarisations_eV": 3.89, "polarisation_of_plasmon_and_onset": "along c", "lowest_plasmon_eV": 14.98, "interband_onset_eV": null, "reflectance_percent": {"450 nm": 57, "550 nm": 52, "633 nm": 52, "650 nm": 52}, "permittivity_at_633_nm": {"ε1": 11, "ε2": 24}, "dip_in_reflectance": {"wavelength_nm": 680, "reflectance_percent": 52}, "interband_ε2": {"0.5 eV": 22, "0.75 eV": 18, "1 eV": 27, "1.25 eV": 26, "1.5 eV": 25, "2 eV": 23, "3 eV": 25, "5 eV": 12}, "colour_CIELAB": {"L*": 78, "a*": 1, "b*": -4, "C*": 4}, "sunlight_absorbed_by_an_opaque_piece_percent": 44, "daylight_through_a_10_nm_film_percent": 17, "width_of_hyperbolic_range_eV": 0.0, "absorption_of_a_small_sphere_in_water_um2_per_um3": {"400 to 700 nm": 8.6, "700 to 1350 nm": 4.3}, "mean_interband_ε2_from_800_to_2500_nm": 24}, "structure": {"cell": {"a": 4.347, "b": 3.106, "c": 4.299}, "sites": [["Nb", "1a", 0, 0, 0], ["Mn", "1d", 0.5, 0, 0.5], ["Co", "1f", 0.5, 0.5, 0], ["Ir", "1g", 0, 0.5, 0.5]], "relaxed_in": "r²SCAN", "starting_structure": "a calculated one from the Alexandria database"}, "ground_state": {"method": "r²SCAN", "program": "dft", "energy_above_hull_meV_per_atom": 73, "magnetic_order": "ferromagnetic"}, "notes_on_the_results": {"notes": ["The free electrons' plasma energy is 4.60 eV (3.9 along a, 4.7 along b and 5.1 along c). The plasmon is given for light polarised along c, where the crystal conducts best. That polarisation's ε₁ first rises through zero at 0.87 eV, but with an ε₂ of 24 that is too damped to count as a plasmon. The lowest zero that is sharp, or has little loss, is the plasmon at 14.98 eV.", "Up to 8 eV, the mean ε₂ of the transitions between bands has local peaks of 29 at 1.1 eV and 29 at 2.6 eV. For light polarised along c, the ε₂ of the transitions between bands is already over 1 at 0.3 eV, the lowest energy that is looked at, so no onset is given. A clear window, in which it stays under 1 just above the plasmon, is looked for only where the plasmon lies under 5 eV.", "At 633 nm, depending on the polarisation, it reflects 50% along a, 53% along b and 52% along c, a contrast of 3 points.", "The absorption of a small sphere of it in water has no strong, clear peak between 0.5 and 5 eV, but rises to 45 μm² per μm³ by 5 eV. The sphere's plasmon needs ε₁ near −3.5 and a small ε₂.", "From 3.38 eV to 3.85 eV, ε₁ is negative for one polarisation and positive for another, and that is the widest of several such stretches. But to count as hyperbolic it has to be larger in size than ε₂ in both, and no such range is 0.05 eV wide. Within that stretch it comes nearest at 3.68 eV, where ε is 0.11 + 18i along a, −2.3 + 19i along b and 0.68 + 19i along c.", "The remaining notes are on the crystal's structure and ground state.", "The crystal's relaxation moved far from the starting structure."]}, "run_times": {"this_property": ["r²SCAN single point with independent-particle optics (4 atoms, 3,630 k-points, 1,815-point k-mesh for the optics, 75 bands, k·p interpolation between the k-points, spin-polarised): 57 s on 16 vCPUs (AMD EPYC)."]}}